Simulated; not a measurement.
{"formula": "ZrS3", "space_group": "Cmcm", "property": "effective masses", "method": {"name": "r²SCAN+rVV10 without spin–orbit coupling or phonons, as the bare bands' conductivity masses, averaged over each edge's carriers at 300 K", "program": "The DFT code and BoltzTraP2 26.3.1", "known_error": "In our tests against HSE06 with spin–orbit coupling, r²SCAN's mean masses were 8% off for the electrons of 12 semiconductors and 13% off for the holes of nine, which were mostly too light."}, "notes": ["The layers lie in the ac plane.", "A carrier's mass is the harmonic mean over directions.", "The distance to the next band is the least at one k-point, among the states within 0.1 eV of the edge.", "Values are capped at 50 mₑ. A heavier mass is only rough, and the interpolation's noise can make it far too light.", "Coordinates of k are in the reciprocal axes of the conventional cell.", "The remaining notes are on the crystal's structure and ground state.", "The gap in r²SCAN+rVV10 is typically 20 to 30% too narrow, by our tests."], "caution": "The crystal's structure or ground state is in some doubt; see the notes after the results.", "structure": {"cell": {"a": 5.144, "b": 18.237, "c": 3.637}, "sites": [["Zr", "4c", 0, 0.1742, 0.25], ["S", "4c", 0, 0.7233, 0.25], ["S", "8g", 0.2015, 0.9118, 0.25]], "relaxed_in": "r²SCAN+rVV10", "starting_structure": "a calculated one from the Alexandria database"}, "values": {"electron_mass_mₑ": 0.8, "electron_masses_by_direction_mₑ": {"along c": 0.38, "along a": 1.2, "along b": 3.4}, "electron_mass_within_layers_mₑ": 0.58, "electron_density_of_states_mass_mₑ": 1.1, "effective_density_of_conduction_states_at_300_K_per_cm3": 2.8e+19, "conduction_bottom_at": "zone-boundary point k = (0, 1, 0)", "distance_to_the_next_conduction_band_eV": 0.4, "hole_mass_mₑ": 2.0, "hole_masses_by_direction_mₑ": {"along c": 0.89, "along a": 2.8, "along b": "over 50"}, "hole_mass_within_layers_mₑ": 1.4, "hole_density_of_states_mass_mₑ": 2.9, "effective_density_of_valence_states_at_300_K_per_cm3": 1.2e+20, "valence_top_at": "zone-boundary point k = (0, 1, 0)", "distance_to_the_next_valence_band_eV": 0.06}, "measured": ["Measured on ZrS3 (P21/m): hole mass 0.49 m_e (along a, nano-ARPES)."], "ground_state": {"method": "r²SCAN+rVV10", "program": "dft", "energy_above_hull_meV_per_atom": 7, "magnetic_order": "none"}, "notes_on_the_results": {"notes": ["Holes, whose edge lies at the zone-boundary point k = (0, 1, 0): 0.89 mₑ along c, 2.76 along a and 61 along b, with a harmonic mean of 2.00. Within the layers the mass runs from 0.89 mₑ along c to 2.76 along a, with a harmonic mean of 1.35. Their density-of-states mass, with all bands and valleys, is 2.86 mₑ. At the edge's own wavevector, the next band lies 0.36 eV lower. Among the states within 0.1 eV of the edge, that vertical distance falls to about 0.06 eV.", "The remaining notes are on the crystal's structure and ground state.", "The crystal lies 7 meV per atom above another structure of this formula, one from the Materials Project in space group P2_1/m."]}, "run_times": {"this_property": ["r²SCAN+rVV10 single point with band energies, 2 runs (8 atoms, 60 k-points): 6 s (bands at 68 k-points) and 10 s (bands at 64 k-points) on 4 vCPUs (AMD EPYC).", "r²SCAN+rVV10 single point with band energies, 4 runs (8 atoms, 60 k-points): from 6 s to 10 s (both of those: bands at 320 k-points) on 16 vCPUs (AMD EPYC), summing to 32 s.", "BoltzTraP2, band interpolation and Boltzmann transport (8 atoms, 6 bands, 539 irreducible k-points): 25 s on 4 vCPUs (AMD EPYC).", "Together these used 11 vCPU-minutes."]}}